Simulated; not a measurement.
{"formula": "RbAg2PSeS3", "space_group": "Cm", "property": "orbital make-up of the electronic states", "method": {"name": "r²SCAN, with Löwdin's projections of the states", "program": "our DFT code", "known_error": "In our tests on 61 crystals, our DFT code and VASP agreed within 0.05 eV on a centre and 1 point on a share nine times in ten, but another choice of orbitals often changes a share by 10 to 60% of itself, and typically moves a centre by 0.1 eV, or by 0.3 for an early metal's d and 0.7 for a metal's p."}, "notes": ["Our DFT code projects the states on free atoms' orbitals, made orthogonal by Löwdin's method, and our own script averages over energy, so counts and shares are approximate.", "A shell's centre is the mean energy of the middle 80% of its filled states, over all its element's atoms, and its marks are the means around their 10% and 90% points. Its count includes its share of the bonds, so a formally empty shell has one too.", "Energies are from the valence-band top, and states are counted down to −12 eV, or −17 for Rb 4p, P 3p, Se 4p and S 3p. A shell may have gaps between its marks, so its centre is a mean and needn't be a level. Weight in a distant band can pull a mark far out, and the centre too.", "The shares of the highest filled and the lowest empty state are means over any states that are degenerate with them. Those within 0.3 eV can differ, since a flatter band nearby can outweigh that state.", "These states are calculated without spin–orbit coupling, which would split Rb 4p and Se 4p.", "The remaining notes are on the crystal's structure and ground state.", "r²SCAN puts Cu's and Ag's filled d levels too high, so such a compound's gap is typically 0.6 to 1.1 eV too narrow, and can close."], "caution": "Some of these results are doubtful; see the notes after them.", "structure": {"cell": {"a": 8.478, "b": 9.489, "c": 6.314, "beta": 130.4}, "sites": [["Rb", "2a", 0, 0, 0], ["Ag", "4b", 0.0136, 0.2546, 0.5354], ["P", "2a", 0.5256, 0, 0.0423], ["Se", "2a", 0.1959, 0, 0.652], ["S", "2a", 0.5432, 0, 0.3828], ["S", "4b", 0.1619, 0.3211, 0.0434]], "relaxed_in": "r²SCAN", "starting_structure": "a calculated one from the Open Quantum Materials Database"}, "values": {"filled_shells": {"Rb 4p": {"electrons_per_atom": 6.0, "centre_eV": -10.74, "lower_mark_eV": -10.8, "upper_mark_eV": -10.5}, "Ag 4d": {"electrons_per_atom": 9.9, "centre_eV": -3.54, "lower_mark_eV": -4.6, "upper_mark_eV": -2.0}, "P 3p": {"electrons_per_atom": 2.8, "centre_eV": null, "lower_mark_eV": null, "upper_mark_eV": -4.3}, "Se 4p": {"electrons_per_atom": 4.7, "centre_eV": -2.8, "lower_mark_eV": -6.2, "upper_mark_eV": -0.8}, "S 3p": {"electrons_per_atom": 4.7, "centre_eV": -3.31, "lower_mark_eV": -6.6, "upper_mark_eV": -1.1}}, "shares_within_0.3_eV_of_the_valence_band_top_percent": {"S 3p": 48, "Se 4p": 25, "Ag 4d": 24, "P 3p": 1, "the rest": 3}, "shares_within_0.3_eV_of_the_conduction_band_bottom_percent": {"S 3p": 7, "Se 4p": 4, "Ag 4d": 1, "the rest": 88}, "shares_of_the_highest_filled_state_percent": {"S 3p": 49, "Se 4p": 25, "Ag 4d": 24, "the rest": 2}, "shares_of_the_lowest_empty_state_percent": {"S 3p": 3, "Se 4p": 3, "the rest": 94}}, "ground_state": {"method": "r²SCAN", "program": "our DFT code", "energy_above_hull_meV_per_atom": 6, "magnetic_order": "none"}, "notes_on_the_results": {"notes": ["Part of P 3p lies far down, among the s bands, which pull its lower mark down to −13.7 eV, and can pull its centre too, which comes out at −8.13 eV, so neither is given as a value.", "The highest energy at which Rb 4p holds most of the states is −10.59 eV, and the next band begins 1.05 eV above that.", "The rest of the states lies in shells that aren't named, such as most elements' outer s, or in no orbital, as between the atoms. At the conduction-band bottom it is so large that the named shells are a poor description. Most metals' empty p shells aren't projected on, so their neighbours' counts and shares take in part of that weight."]}, "run_times": {"this_property": ["Our DFT code, r²SCAN single point with density of states (8 atoms, 5×5×5 k-mesh, 1,452-point k-mesh for the density of states): 56 s on 16 vCPUs (Intel Xeon)."]}}